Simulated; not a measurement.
{"formula": "CsTl2SbBr6", "space_group": "R3", "property": "relaxed structure and formation energy", "method": {"name": "r²SCAN+rVV10", "program": "our DFT code"}, "notes": ["A learned potential took the relaxation's first steps, and DFT finished it. No distortion of lower symmetry was looked for, except any that an order of spins or orbitals brings, so the crystal may be unstable against one.", "The values with spin–orbit coupling rest on a further run, with no atom moved. All the others leave it out. In our tests on six compounds, our DFT code and VASP differed by 0.01 eV per atom on average in the coupling's effect on the formation energy.", "The hull is built from a list of measured and predicted phases of these elements, in the same method. Most of those were relaxed by a learned potential and then loosely by DFT, which in a few left the potential's cell as it was.", "Without spin–orbit coupling, which lowers free atoms of Tl, Pb, Bi and Po, the cohesive energy is too high.", "A label such as Tl1 counts that element's sites, in the structure's order.", "The formation energy is relative to bcc Cs, hcp Tl, rhombohedral Sb and solid Br₂.", "Our list of phases has no other structure of this formula, so none was compared.", "Without spin–orbit coupling, the gap in r²SCAN+rVV10 of a halide of Tl or Pb is typically about 10% too narrow.", "With spin–orbit coupling a gap in r²SCAN+rVV10 is usually too narrow, so it needn't be nearer the real one than the gap without."], "structure": {"cell": {"a": 8.277, "c": 20.14}, "sites": [["Cs", "3a", 0, 0, 0], ["Tl", "3a", 0, 0, 0.2067], ["Tl", "3a", 0, 0, 0.7358], ["Sb", "3a", 0, 0, 0.5256], ["Br", "9b", 0.0636, 0.3698, 0.1147], ["Br", "9b", 0.0886, 0.7041, 0.2801]], "relaxed_in": "r²SCAN+rVV10", "before_relaxation": {"source": "a calculated one from the Alexandria database", "space_group": "R3", "cell": {"a": 8.323, "c": 21.812}, "sites": [["Cs", "3a", 0, 0, 0], ["Tl", "3a", 0, 0, 0.1979], ["Tl", "3a", 0, 0, 0.7164], ["Sb", "3a", 0, 0, 0.5165], ["Br", "9b", 0.0525, 0.3722, 0.1118], ["Br", "9b", 0.0796, 0.6906, 0.2648]]}}, "values": {"formation_energy_eV_per_atom": -1.019, "energy_above_hull_meV_per_atom": 87, "cohesive_energy_eV_per_atom": 2.74, "band_gap_eV": 3.05, "gap_is_direct": false, "least_direct_gap_eV": 3.12, "density_g_per_cm3": 4.76, "volume_Å3_per_atom": 39.83, "magnetic_order": "none", "formation_energy_with_spin_orbit_eV_per_atom": -0.979, "band_gap_with_spin_orbit_eV": 2.74, "least_direct_gap_with_spin_orbit_eV": 2.79, "dimensions_of_bonding": 3, "is_polar": true, "nearest_neighbours_Å": {"Sb–Br": 2.82, "Tl–Br": 3.24, "Cs–Br": 3.47}, "neighbours": {"Cs": "6 Br (3 at 3.47 and 3 at 3.66 Å) [CsBr₆ octahedron, angles 78 to 111°]", "Tl1": "6 Br (3 at 3.24 and 3 at 3.39 Å)", "Tl2": "6 Br (3 at 3.28 and 3 at 3.30 Å)", "Sb": "6 Br at 2.82 Å [SbBr₆ octahedron, angles 85 to 98°]", "Br1": "1 Sb at 2.82 Å, 2 Tl at 3.28 and 3.39 Å and 1 Cs at 3.66 Å", "Br2": "1 Sb at 2.82 Å, 2 Tl at 3.24 and 3.30 Å and 1 Cs at 3.47 Å"}, "lowest_mixture_of_other_formulas": [{"formula": "Cs3Sb2Br9", "space_group": "P-3m1", "share_of_atoms": 0.467, "formation_energy_eV_per_atom": -1.349, "structure_is_from": "the Materials Project"}, {"formula": "TlBr", "space_group": "Pm-3m", "share_of_atoms": 0.267, "formation_energy_eV_per_atom": -0.954, "structure_is_from": "the Materials Project"}, {"formula": "Tl2SbBr5", "space_group": "Pnma", "share_of_atoms": 0.267, "formation_energy_eV_per_atom": -0.832, "structure_is_by_analogy": true}], "energy_above_that_mixture_meV_per_atom": 87}, "notes_on_the_results": {"notes": ["Through its 6 Br, Tl1 shares edges with 3 Sb, and corners with 6 Tl (Tl–Br–Tl 112 to 142°). Through its 6 Br, Tl2 shares a face with 1 Sb, and corners with 6 Tl (Tl–Br–Tl 112 to 142°) and 3 Sb. Through its 6 Br, Sb shares a face with 1 Tl, edges with 3 Tl, and corners with 3 Tl. That count leaves out Cs.", "No moments survive from a start with parallel spins.", "The band gap is indirect, from the zone-boundary point k = (0, 0, 1.5) to a point near k = (0.31, −0.16, 0.66). The least direct gap lies at the zone-boundary point k = (0, 0, 1.5). Here k is in the reciprocal axes of the conventional cell."], "on_the_method": {"known_error": "On compounds with a large volume per atom in our tests, it missed measured formation enthalpies by 0.06 eV per atom and volumes by 1.7% on average. Its competing phases and elements may have used any of our builds. Put on one zero, their energies agreed within 0.13 meV per atom in nine of ten, but about one magnetic run in fifty ended in another state."}}, "run_times": {"relaxation_and_ground_state": ["The learned potential PET-MAD, first guess at the structure, which DFT may not use (10 atoms): 17 s on 4 vCPUs (Intel Xeon).", "Our DFT code, r²SCAN+rVV10 single point, 2 runs (10 atoms): 8 s (16 k-points) and 18 s (3×3×3 k-mesh, spin-polarised) on 4 vCPUs (Intel Xeon).", "Our DFT code, r²SCAN+rVV10 relaxation, 2 runs (10 atoms): 14 s (3×3×3 k-mesh, 9 steps) and 14 s (98 k-points, 2 steps) on 16 vCPUs (Intel Xeon).", "Our DFT code, r²SCAN+rVV10 single point with band energies (10 atoms, 3×3×3 k-mesh, bands at 44 k-points): 12 s on 16 vCPUs (Intel Xeon).", "Our DFT code, r²SCAN+rVV10 single point with band energies, 2 runs (10 atoms, 3×3×3 k-mesh): 15 s (bands at 15 k-points) and 21 s (bands at 26 k-points) on 4 vCPUs (Intel Xeon).", "Our DFT code, r²SCAN+rVV10+SOC single point with band energies, 2 runs (10 atoms, 16 k-points): 14 s (bands at 10 k-points) and 16 s (with a search for the band edges over many further k-points) on 16 vCPUs (Intel Xeon).", "Together these used 24 vCPU-minutes."]}}